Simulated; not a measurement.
{"formula": "BaCu3Rh4O12", "space_group": "Im-3", "property": "magnetic ordering temperature, exchange couplings and magnons", "method": {"name": "r²SCAN linear response, with a classical Monte Carlo", "program": "The DFT code and UppASD 6.0.2"}, "notes": ["These values belong to the calculated collinear order, which may well not be the real one, and another order would have others.", "The spins are turned slightly, with all the electrons free to relax, and the energy is mapped on E = −Σ J e·e over pairs of unit vectors, so a positive J favours parallel spins.", "The response leaves out the U with which the crystal was relaxed.", "The Curie–Weiss temperature is much rougher than an ordering temperature, and can have the wrong sign where couplings compete.", "A coupling's neighbours are the number of such pairs that an atom of its first site has, on average.", "The remaining notes are on the crystal's structure and ground state.", "r²SCAN+U can choose the wrong magnetic order, or give one to a crystal that really has none."], "caution": "Some of these results are doubtful; see the notes after them.", "values": {"curie_temperature_K": 150, "mean_field_temperature_K": 207, "curie_weiss_temperature_K": 186, "model_keeps_the_order": true, "magnon_bandwidth_meV": 279, "mean_spins_with_what_they_induce_μB": {"Cu": 0.59, "Rh": 0.73}, "chief_couplings": [{"pair": "Cu–Rh", "distance_Å": 3.25, "neighbours": 8, "J_meV": 0.7}, {"pair": "Cu–Rh", "distance_Å": 6.23, "neighbours": 8, "J_meV": 0.7}, {"pair": "Cu–Rh", "distance_Å": 6.23, "neighbours": 16, "J_meV": -0.1}, {"pair": "Cu–Cu", "distance_Å": 3.76, "neighbours": 4, "J_meV": 0.29}, {"pair": "Cu–Cu", "distance_Å": 7.51, "neighbours": 2, "J_meV": 8.3}, {"pair": "Cu–Cu", "distance_Å": 7.51, "neighbours": 4, "J_meV": 0.1}, {"pair": "Cu–Cu", "distance_Å": 15.02, "neighbours": 2, "J_meV": -1.0}, {"pair": "Cu–Cu", "distance_Å": 15.02, "neighbours": 4, "J_meV": 0.0}, {"pair": "Rh–Rh", "distance_Å": 3.76, "neighbours": 6, "J_meV": 8.7}, {"pair": "Rh–Rh", "distance_Å": 5.31, "neighbours": 12, "J_meV": -0.29}, {"pair": "Rh–Rh", "distance_Å": 7.51, "neighbours": 6, "J_meV": 1.5}]}, "structure": {"cell": {"a": 7.511}, "sites": [["Ba", "2a", 0, 0, 0], ["Cu", "6b", 0, 0.5, 0.5], ["Rh", "8c", 0.25, 0.25, 0.25], ["O", "24g", 0, 0.1813, 0.3142]], "relaxed_in": "r²SCAN+U (U = 3 eV on Cu)", "starting_structure": "a calculated one from the Alexandria database"}, "ground_state": {"method": "r²SCAN+U", "program": "dft", "energy_above_hull_meV_per_atom": 56, "magnetic_order": "ferromagnetic"}, "notes_on_the_results": {"notes": ["An oxide or a halide without a gap is often a false metal, whose couplings can be far from the real crystal's.", "In this calculation it is a metal. The moment on O (0.15 μB) counts as induced, and not as a spin. Induced moments are by Hirshfeld's partitioning.", "All of one atom's couplings add up to: Cu +29.2, Rh +57.4 meV. The model fades them out between 12 and 24 Å, and each sum is of the faded ones, though the chief couplings are given whole.", "In the model this order is stable against every small turn, so no spiral, canting or other order lies lower.", "Moments this small change their size as they turn, which the model leaves out, so the temperatures may be wrong by a factor of two or more.", "The magnons are from linear spin-wave theory without anisotropy, and the stiffness D of ħω = Dq² is 391 meV Å². That is an exchange stiffness A of 3.5 pJ/m. But the long waves depend too much on distant couplings for that to be given as a value. The higher magnons would be broadened by the electrons' spin flips. The model holds these small moments at a fixed size, so its magnons may be far off.", "The response is on a k-mesh of 512 points, with a smearing of 0.1 eV.", "A metal's distant couplings converge slowly. In our test on 142 metals of up to 16 atoms, by the force theorem, a k-mesh 1.5 times as fine, with the couplings faded out by 36 Å, changed the mean-field temperature by a median 1%. It changed those stiffnesses and magnon speeds that we would give as values by a median 3%, and one in ten by over 14%, and it reversed the order's stability against small turns in 9 of the metals.", "The remaining notes are on the crystal's structure and ground state.", "The Rh ions lie on a symmetry axis and, by a rough count from the net moment, may have their d level partly filled, and no run started from a Jahn–Teller distortion that alternates from ion to ion. So r²SCAN+U could have missed a gap that needs such a distortion, or an order of the orbitals or charges.", "The crystal comes out as a metal with its U, which suits insulators: a U favours moments, and an order of charges or orbitals that would open a gap can be missed.", "The ground state leaves out spin–orbit coupling, which is strong on Rh, and can change or remove the moments, and with them the order and any gap."]}, "run_times": {"this_property": ["r²SCAN single point (20 atoms, 4×4×4 k-mesh, spin-polarised, light settings): 23 s on 4 vCPUs (Intel Xeon).", "r²SCAN single point with exchange couplings (20 atoms, 8×8×8 k-mesh, spin-polarised): 17 min on 8 vCPUs (Intel Xeon).", "UppASD, classical Heisenberg Monte Carlo temperature scan with the model's ground state and spin waves (7 spins and 6,537 couplings per cell, supercells of some thousands of spins): 4.5 min on 4 vCPUs (AMD EPYC).", "Together these used 2.6 vCPU-hours."]}}